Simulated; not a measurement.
{"formula": "Rb3LaBi2S6", "space_group": "C2/m", "property": "electric field gradients and quadrupole couplings", "method": {"name": "r²SCAN+rVV10", "program": "dft", "known_error": "In our tests on 74 crystals, 83 quadrupole couplings of various elements lay typically 10% from the measured ones, and within 25% four times in five, though small ones can be far off."}, "notes": ["The gradients are for atoms at rest. Vzz is the tensor's principal value of largest size. A coupling is the size of eQVzz/h, for the isotope's tabulated quadrupole moment Q (Stone, IAEA, INDC(NDS)-0833, 2021, and for Bi arXiv:2503.19488). A site's number counts its element's sites in the structure's order. The gradients are calculated with harder PAW data than usual, which can change the gradients at elements other than Bi by about a tenth.", "Spin–orbit coupling is left out, which can move the gradients at and beside Bi. In our tests it moved some heavy elements' by next to nothing, and Bi's in Bi₂Se₃ by over half.", "The remaining notes are on the crystal's structure and ground state.", "Without spin–orbit coupling, the gap in r²SCAN+rVV10 of a compound of Pb, Bi or Po can be far wider than the real one, as it is in PbTe and Bi₂Te₃.", "With spin–orbit coupling a gap in r²SCAN+rVV10 is usually too narrow, so it needn't be nearer the real one than the gap without."], "structure": {"cell": {"a": 7.254, "b": 12.572, "c": 8.007, "beta": 107.61}, "sites": [["Rb", "2a", 0, 0, 0], ["Rb", "4g", 0, 0.333, 0], ["La", "2d", 0, 0.5, 0.5], ["Bi", "4h", 0, 0.1666, 0.5], ["S", "4i", 0.2289, 0, 0.7024], ["S", "8j", 0.2366, 0.3307, 0.7023]], "relaxed_in": "r²SCAN+rVV10", "starting_structure": "a calculated one from the Alexandria database"}, "values": {"sites": {"Rb1": {"Vzz_1e21_V_per_m2": -5.54, "asymmetry": 0.04, "isotope": "87Rb", "quadrupole_coupling_size_MHz": 17.9, "highest_NQR_line_MHz": 8.94}, "Rb2": {"Vzz_1e21_V_per_m2": -5.4, "asymmetry": 0.05, "isotope": "87Rb", "quadrupole_coupling_size_MHz": 17.4, "highest_NQR_line_MHz": 8.72}, "La": {"Vzz_1e21_V_per_m2": 6.5, "asymmetry": 0.02, "isotope": "139La", "quadrupole_coupling_size_MHz": 32.4, "highest_NQR_line_MHz": 6.94}, "Bi": {"Vzz_1e21_V_per_m2": -1.04, "asymmetry": 0.08, "Vzz_axis": "at 56° to its shortest bond (to S)", "isotope": "209Bi", "quadrupole_coupling_size_MHz": 10.6, "highest_NQR_line_MHz": 1.76}, "S1": {"Vzz_1e21_V_per_m2": -6.41, "asymmetry": 0.21, "isotope": "33S", "quadrupole_coupling_size_MHz": 10.8, "highest_NQR_line_MHz": 5.41}, "S2": {"Vzz_1e21_V_per_m2": -6.41, "asymmetry": 0.21, "isotope": "33S", "quadrupole_coupling_size_MHz": 10.8, "highest_NQR_line_MHz": 5.42}}}, "ground_state": {"method": "r²SCAN+rVV10", "program": "dft", "energy_above_hull_meV_per_atom": 0, "magnetic_order": "none"}, "notes_on_the_results": {"notes": ["By Löwdin's projections, Bi's p orbital along the axis of Vzz holds 0.72 electrons, and the two across it 0.70 each on average. These counts move charge from anions to cations, so they compare only between sites with like neighbours, and to about 0.03 electron. In our tests an imbalance of under 0.2 electron followed the gradient poorly."]}, "run_times": {"this_property": ["r²SCAN+rVV10 single point with electric field gradients (12 atoms, 108 k-points, 800 eV cutoff): 23 s on 16 vCPUs (AMD EPYC).", "r²SCAN+rVV10 single point (12 atoms, 108 k-points): 11 s on 16 vCPUs (AMD EPYC).", "Together these used 9.1 vCPU-minutes."]}}